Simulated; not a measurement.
{"formula": "LuIr", "space_group": "Pm-3m", "property": "relaxed structure and ground state", "method": {"name": "PBE+D3", "program": "dft", "in_general": "The crystal is relaxed with density functional theory in a plane-wave PAW code, using PBE+D3, with spin. That is PBE, a GGA functional, with the D3(BJ) correction for dispersion forces. DFT starts from a learned potential's guess (PET-MAD or PET-OMat) where that lies near the starting structure, and from the starting structure too where the guess goes far. A few collinear magnetic orders are tried wherever a moment survives, and the relaxation keeps the starting symmetry unless such an order lowers it. All this is at 0 K, for perfectly ordered crystals, without zero-point energy, spin–orbit coupling or a Hubbard U."}, "values": {"volume_Å3_per_atom": 18.35, "density_g_per_cm3": 16.61, "formation_energy_eV_per_atom": -0.9, "band_gap_eV": 0.0, "magnetic_order": "none"}, "structure": {"cell": {"a": 3.323}, "sites": [["Lu", "1a", 0, 0, 0], ["Ir", "1b", 0.5, 0.5, 0.5]], "relaxed_in": "PBE+D3", "starting_structure": "a measured one from the Crystallography Open Database", "before_relaxation": {"space_group": "Pm-3m", "cell": {"a": 3.332}, "sites": [["Lu", "1a", 0, 0, 0], ["Ir", "1b", 0.5, 0.5, 0.5]]}}, "measured": ["Measured at an unlisted temperature: a = 3.332 Å (Dwight et al., Acta Crystallographica 18, 835, 1965; COD 2310895). The relaxed volume is 0.8% smaller."], "notes_on_the_results": {"notes": ["Relaxed LuIr: space group Pm-3m, 2 atoms in the primitive cell, 18.35 Å³ per atom, 16.61 g/cm³", "Neighbours: Lu has 8 Ir at 2.88 Å and 6 Lu at 3.32 Å. Ir has 8 Lu at 2.88 Å and 6 Ir at 3.32 Å.", "Formation energy: −0.900 eV per atom, from hcp Lu (space group P6_3/mmc) and fcc Ir (space group Fm-3m).", "Magnetism: no moments. No lower state came from starting with parallel spins. The first, coarse run had moments, which died in the relaxation.", "Band gap (PBE+D3): none, so it is a metal. The density of states at the Fermi level, averaged over about 0.1 eV, is 0.33 per eV per atom."]}, "run_times": {"this_calculation": ["PBE+D3 single point, 4 runs (2 atoms): from 1 s (1,458 k-points, light settings) to 4 s (1,458 k-points, spin-polarised, light settings) on 4 vCPUs (AMD EPYC), summing to 10 s.", "PBE+D3 relaxation, 3 runs (2 atoms, 4 steps): from 9 s (5,488 k-points) to 23 s (2,916 k-points, spin-polarised) on 4 vCPUs (AMD EPYC), summing to 54 s.", "PBE+D3 single point with band energies (2 atoms, 1,372 k-points, bands at 204 k-points): 3 s on 4 vCPUs (Intel Xeon).", "s-dftd3, D3 dispersion energies at several volumes (2 atoms): 1 s on 4 vCPUs (AMD EPYC).", "Together these used 4.5 vCPU-minutes."]}}